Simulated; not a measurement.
{"material": "amorphous SiO₂/largely crystalline HfO₂ with an oxide layer of 75% C and 25% Dy", "family": "dipole layers between amorphous silica and largely crystalline hafnia", "design": {"dopant": "Dy", "codopant": "C", "share": 75}, "added_cations_1e14_per_cm2": {"C": 5.44, "Dy": 1.81}, "method": "Learned potentials made this structure. NEP89 quenched the two films, and PET-MAD relaxed them, and then, with every mass set to 25 u, melted the middle of the stack at 5000 K, held it at 3200 K for 4.5 ps, cooled it to 1400 K in 9 ps and then to 100 K, and relaxed it. r²SCAN in our DFT code at 500 eV (PAW, Γ point, dipole correction) then relaxed it for up to 12 steps, towards 0.12 eV/Å. Atoms tagged 0 stayed where the potentials put them, and those tagged 2 moved as one body. The undoped stacks' and crystalline oxides' values were calculated beforehand in our DFT code, with the same PAW files. A threshold shift is the vacuum step of a blank, which is the same stack with a layer of HfO₂, less this stack's. The learned potential is poor for open 4f shells, so it melted Y in place of Dy, and only the DFT relaxation tells the two apart. There Dy is trivalent, with its 4f electrons held in the core, so their levels are left out of the gap. In trials with C alone, no chain of bonds joined the silica to the hafnia in 12 of 16 cells. The shift of such a cell is that of two separate faces with the oxide between them, and not of a bonded gate stack. About half of the carbon was free CO₂.", "check_against_measurements": "This method missed its check: for six elements, differences between mean shifts were 0.32 V off, where 0.25 was allowed and predicting no change gives 0.44. That supports a large change's direction, and not its size. The other quantities are unchecked. No measured shift was compared for C. Measured with Dy alone, in other stacks: about −0.25 V from a 1 nm cap, of which an unknown share reached the interface (Van Elshocht et al., Journal of Vacuum Science and Technology B 27, 209, 2009).", "limits": "There is no silicon channel, gate metal or fixed charge, and the layer was put at the interface by hand. The potentials have no explicit long-range electrostatics. PET-MAD's energies favour large dipoles more than r²SCAN's do, so it probably exaggerates differences between layers. The slab's free faces can set its gap. The melt's height is fixed by an assumed volume for each oxide, which the added thickness mostly repeats.", "note": "This is one small glass. Its step scatters from glass to glass by 0.6 to 1.2 V, depending on the layer, so only the mean of many is a prediction. A state's shares are as our DFT code divides it among the atoms, and another division would give other shares.", "caution": "Some of these results are doubtful; see the notes after them.", "zero_of_the_shifts": "The blank only adds HfO₂ to HfO₂, which should shift nothing, yet its vacuum step lies 0.26 ± 0.05 V from that of the stack with no layer, for an unknown cause. So the zero of these shifts is unsure by about that much, and those from the blank were mostly more negative than the measured ones.", "r2SCAN": {"vacuum_step_hafnia_less_silica_eV": -1.464, "slab_gap_eV": 4.15, "highest_filled_state_shares": {"Si": 0.0, "O": 0.95, "Hf": 0.02, "Dy": 0.01, "C": 0.02}, "lowest_empty_state_shares": {"Si": 0.0, "O": 0.44, "Hf": 0.56, "Dy": 0.0, "C": 0.0}, "threshold_shift_V": -0.938, "largest_force_left_eV_per_angstrom": 1.799, "dopants": {"C": {"effective_coordination_number": 2.53, "oxygen_bond_angstrom": 1.239, "share_of_its_oxygens_on_Si": 0.25, "share_of_its_oxygens_on_Hf": 0.25}, "Dy": {"effective_coordination_number": 5.93, "oxygen_bond_angstrom": 2.268, "share_of_its_oxygens_on_Si": 0.08, "share_of_its_oxygens_on_Hf": 0.75}}, "Si_O_Si_bridges": 44, "oxygens_on_one_Si": 8, "O_O_bonds": 0}, "structure_from_the_learned_potentials": {"cell_angstrom": [10.5, 10.5, 30.0], "elements": "Si O O O O O Si Si Si O O Si O O O O Si O Si O O Si Si O O O Si O O Si O O Si Si O Si O Si O O Si Si Si O O O O O Si O O O O O O O O O Si O O O Si O Si O Si O O O Si O Hf Hf Hf O O O O O O O O O O O O Hf Hf Hf O O Hf Hf Hf O Hf Hf O Hf Hf O O O O O Hf O O O Hf Hf O Hf O O O Hf O Hf O O O O O O O O Hf O O O O O O Hf Hf Hf O Hf O O O O O Dy O O O C O O O O C O O O O O C O C C Dy C O", "tags": "11100010111010010101100000010100011110001100100101010010101101101001010122221122211221111112112221212121112211112111221221111222221221212221112211111111111111111111111", "positions_angstrom": [[9.666, 6.386, 10.852], [8.816, 5.446, 9.867], [5.334, 9.484, 10.006], [1.648, 9.165, 5.596], [3.771, 7.743, 5.219], [7.476, 1.032, 5.86], [3.314, 0.864, 14.774], [8.667, 5.42, 8.273], [4.672, 4.454, 15.491], [3.564, 9.757, 14.422], [4.88, 3.092, 11.495], [5.131, 8.196, 6.006], [6.178, 8.75, 14.008], [7.151, 5.95, 8.153], [3.136, 3.356, 7.162], [7.261, 7.797, 18.428], [9.757, 3.975, 6.25], [9.658, 6.998, 21.178], [4.71, 3.02, 7.134], [3.818, 1.108, 10.276], [1.91, 4.321, 9.42], [0.182, 9.459, 6.213], [2.316, 7.725, 5.915], [6.136, 0.165, 7.882], [9.752, 8.157, 5.875], [8.655, 4.036, 7.439], [6.038, 0.501, 6.322], [4.191, 7.747, 12.685], [9.465, 2.635, 5.445], [1.792, 4.888, 10.984], [4.958, 1.707, 6.196], [1.26, 6.576, 5.496], [10.224, 6.617, 6.06], [4.167, 10.17, 10.91], [3.358, 1.793, 13.42], [5.09, 2.157, 10.175], [3.578, 3.749, 16.429], [5.891, 5.716, 7.164], [1.317, 1.88, 8.463], [0.708, 3.971, 6.967], [6.554, 10.367, 9.412], [3.775, 3.208, 12.727], [0.189, 0.71, 8.622], [9.818, 6.382, 7.632], [9.102, 9.222, 12.048], [0.458, 9.828, 7.788], [9.933, 0.17, 5.497], [6.483, 1.291, 10.232], [9.016, 1.282, 6.213], [2.43, 3.806, 12.003], [6.062, 6.858, 5.99], [10.324, 0.111, 10.095], [9.345, 1.273, 7.834], [4.539, 5.926, 8.055], [3.917, 7.376, 9.898], [2.402, 7.455, 7.525], [2.838, 9.227, 11.115], [9.585, 5.311, 5.322], [4.679, 9.123, 13.422], [2.401, 6.328, 11.463], [4.741, 8.423, 7.576], [4.926, 10.291, 12.344], [3.284, 7.644, 11.336], [5.104, 2.772, 8.678], [9.368, 9.31, 10.418], [5.697, 9.625, 5.499], [1.774, 3.389, 8.033], [0.259, 5.285, 11.307], [5.662, 4.224, 6.564], [4.371, 4.174, 13.905], [3.788, 7.325, 8.332], [7.968, 9.592, 9.63], [4.383, 4.454, 24.341], [7.883, 9.706, 24.36], [6.133, 1.79, 23.245], [7.883, 0.674, 22.967], [3.603, 0.954, 18.401], [9.16, 9.917, 16.383], [6.134, 8.412, 24.729], [4.384, 3.201, 22.757], [7.886, 8.456, 22.774], [4.593, 6.104, 19.236], [4.31, 3.16, 19.602], [6.131, 5.601, 24.774], [6.13, 0.355, 24.781], [6.985, 5.13, 17.411], [3.436, 9.824, 20.63], [0.754, 6.175, 20.258], [4.285, 8.004, 20.316], [5.65, 6.899, 17.595], [6.075, 7.591, 21.108], [4.383, 0.674, 22.959], [8.996, 4.698, 18.411], [0.821, 2.714, 20.303], [4.382, 9.708, 24.356], [0.882, 0.675, 22.96], [0.883, 4.455, 24.347], [7.608, 3.993, 20.919], [4.385, 8.454, 22.773], [4.44, 1.3, 20.22], [7.881, 4.454, 24.345], [9.863, 8.111, 13.84], [2.633, 0.358, 24.777], [5.94, 4.777, 21.336], [4.5, 8.459, 18.389], [8.744, 0.791, 18.043], [2.634, 7.044, 23.254], [9.629, 3.162, 24.72], [9.499, 1.834, 21.118], [10.413, 6.113, 18.446], [4.08, 4.769, 20.636], [1.492, 9.88, 20.979], [9.636, 8.414, 24.73], [7.891, 7.711, 20.305], [4.441, 1.248, 15.859], [6.057, 0.292, 19.333], [7.883, 5.929, 22.961], [9.632, 1.792, 23.249], [1.025, 8.355, 19.792], [9.634, 7.045, 23.255], [2.635, 5.603, 24.775], [2.766, 6.878, 21.088], [5.616, 8.473, 16.126], [9.958, 4.327, 20.275], [2.487, 1.65, 21.15], [2.634, 3.162, 24.712], [0.878, 3.202, 22.763], [9.634, 0.357, 24.781], [2.633, 1.791, 23.243], [7.882, 3.202, 22.76], [1.996, 4.491, 20.517], [9.633, 5.602, 24.775], [0.884, 5.927, 22.961], [8.692, 9.58, 20.054], [0.883, 8.453, 22.773], [7.893, 1.002, 19.946], [0.883, 9.709, 24.356], [6.134, 7.045, 23.253], [6.132, 3.16, 24.714], [2.638, 2.22, 17.195], [6.364, 1.951, 21.14], [6.267, 3.792, 15.713], [4.384, 5.927, 22.956], [2.633, 8.415, 24.727], [0.328, 3.545, 14.995], [5.258, 10.349, 17.314], [8.876, 6.951, 12.185], [7.892, 5.669, 19.754], [7.202, 0.506, 16.445], [1.659, 7.308, 16.806], [2.268, 6.342, 16.901], [7.919, 3.01, 19.202], [0.7, 0.5, 19.622], [9.054, 3.63, 13.504], [6.424, 8.107, 15.154], [1.114, 2.85, 18.342], [8.386, 3.793, 16.466], [4.839, 5.96, 15.976], [7.274, 7.266, 15.305], [1.963, 1.132, 15.655], [8.338, 0.229, 16.881], [1.069, 8.309, 16.701], [9.936, 3.584, 14.252], [9.33, 8.099, 12.783], [10.212, 9.523, 18.354], [7.198, 4.231, 16.49], [10.038, 7.831, 10.115]]}, "structure_after_r2SCAN": {"cell_angstrom": [10.5, 10.5, 30.0], "elements": "Si O O O O O Si Si Si O O Si O O O O Si O Si O O Si Si O O O Si O O Si O O Si Si O Si O Si O O Si Si Si O O O O O Si O O O O O O O O O Si O O O Si O Si O Si O O O Si O Hf Hf Hf O O O O O O O O O O O O Hf Hf Hf O O Hf Hf Hf O Hf Hf O Hf Hf O O O O O Hf O O O Hf Hf O Hf O O O Hf O Hf O O O O O O O O Hf O O O O O O Hf Hf Hf O Hf O O O O O Dy O O O C O O O O C O O O O O C O C C Dy C O", "tags": "11100010111010010101100000010100011110001100100101010010101101101001010122221122211221111112112221212121112211112111221221111222221221212221112211111111111111111111111", "positions_angstrom": [[9.612, 6.347, 10.872], [8.758, 5.43, 9.871], [5.272, 9.521, 9.984], [1.648, 9.165, 5.596], [3.771, 7.743, 5.219], [7.476, 1.032, 5.86], [3.187, 1.076, 14.676], [8.667, 5.42, 8.273], [4.646, 4.526, 15.388], [3.457, 9.923, 14.473], [4.869, 3.126, 11.454], [5.131, 8.196, 6.006], [5.908, 8.789, 13.73], [7.151, 5.95, 8.153], [3.136, 3.356, 7.162], [7.392, 7.856, 18.139], [9.757, 3.975, 6.25], [9.544, 6.962, 20.88], [4.71, 3.02, 7.134], [3.762, 1.188, 10.146], [1.841, 4.356, 9.374], [0.182, 9.459, 6.213], [2.316, 7.725, 5.915], [6.136, 0.165, 7.882], [9.752, 8.157, 5.875], [8.655, 4.036, 7.439], [6.038, 0.501, 6.322], [3.707, 7.89, 12.648], [9.465, 2.635, 5.445], [1.673, 4.976, 10.896], [4.958, 1.707, 6.196], [1.26, 6.576, 5.496], [10.224, 6.617, 6.06], [4.019, 10.224, 10.738], [3.21, 1.937, 13.287], [5.081, 2.176, 10.162], [3.515, 3.935, 16.348], [5.891, 5.716, 7.164], [1.317, 1.88, 8.463], [0.708, 3.971, 6.967], [6.526, 10.374, 9.42], [3.748, 3.328, 12.642], [0.189, 0.71, 8.622], [9.818, 6.382, 7.632], [9.113, 9.197, 12.057], [0.458, 9.828, 7.788], [9.933, 0.17, 5.497], [6.452, 1.287, 10.253], [9.016, 1.282, 6.213], [2.489, 4.066, 11.928], [6.062, 6.858, 5.99], [10.296, 0.089, 10.082], [9.345, 1.273, 7.834], [4.539, 5.926, 8.055], [3.966, 7.342, 9.914], [2.402, 7.455, 7.525], [2.673, 9.298, 10.754], [9.585, 5.311, 5.322], [4.383, 9.209, 13.338], [2.013, 6.556, 11.128], [4.741, 8.423, 7.576], [4.569, 10.364, 12.246], [3.055, 7.75, 11.165], [5.104, 2.772, 8.678], [9.338, 9.293, 10.421], [5.697, 9.625, 5.499], [1.774, 3.389, 8.033], [0.131, 5.158, 11.333], [5.662, 4.224, 6.564], [4.36, 4.262, 13.811], [3.788, 7.325, 8.332], [7.924, 9.582, 9.66], [4.236, 4.378, 24.026], [7.736, 9.63, 24.044], [5.985, 1.713, 22.93], [7.736, 0.598, 22.652], [3.418, 0.831, 18.114], [9.002, 9.984, 16.033], [5.987, 8.336, 24.414], [4.237, 3.124, 22.442], [7.739, 8.379, 22.459], [4.517, 6.064, 18.938], [4.048, 3.065, 19.193], [5.983, 5.525, 24.459], [5.982, 0.279, 24.466], [7.119, 5.236, 17.062], [3.277, 9.757, 20.317], [0.665, 6.14, 19.975], [4.159, 7.952, 20.023], [5.712, 6.935, 17.399], [5.956, 7.541, 20.786], [4.236, 0.597, 22.644], [8.989, 4.65, 18.114], [0.665, 2.682, 20.065], [4.235, 9.632, 24.041], [0.735, 0.598, 22.645], [0.735, 4.379, 24.032], [7.545, 4.024, 20.621], [4.238, 8.377, 22.458], [4.275, 1.193, 19.894], [7.734, 4.377, 24.03], [10.061, 8.099, 13.763], [2.485, 0.282, 24.462], [5.8, 4.675, 20.991], [4.52, 8.449, 18.131], [8.548, 0.731, 17.769], [2.487, 6.967, 22.939], [9.482, 3.086, 24.405], [9.356, 1.814, 20.82], [10.433, 6.006, 18.13], [3.958, 4.685, 20.274], [1.311, 9.841, 20.629], [9.488, 8.338, 24.415], [7.809, 7.707, 20.068], [4.35, 1.503, 15.699], [5.909, 0.282, 18.949], [7.736, 5.853, 22.646], [9.485, 1.716, 22.934], [0.844, 8.309, 19.48], [9.487, 6.969, 22.94], [2.487, 5.526, 24.459], [2.633, 6.832, 20.767], [5.767, 8.47, 15.908], [9.833, 4.334, 20.046], [2.325, 1.578, 20.837], [2.487, 3.086, 24.397], [0.731, 3.125, 22.448], [9.487, 0.281, 24.466], [2.486, 1.715, 22.928], [7.735, 3.126, 22.444], [1.883, 4.447, 20.266], [9.485, 5.526, 24.46], [0.737, 5.85, 22.646], [8.553, 9.599, 19.862], [0.736, 8.376, 22.458], [7.713, 0.982, 19.655], [0.736, 9.632, 24.04], [5.986, 6.968, 22.938], [5.984, 3.084, 24.399], [2.599, 2.372, 17.123], [6.162, 1.83, 20.836], [6.21, 3.793, 15.573], [4.237, 5.851, 22.641], [2.486, 8.338, 24.412], [0.474, 3.983, 14.776], [5.111, 10.362, 16.945], [8.9, 6.931, 12.231], [7.806, 5.663, 19.442], [7.046, 0.592, 16.116], [1.393, 7.481, 15.988], [1.923, 6.51, 15.622], [7.807, 3.007, 18.936], [0.518, 0.446, 19.277], [9.301, 3.274, 13.313], [6.409, 8.151, 14.801], [0.934, 2.927, 18.115], [8.36, 3.683, 16.212], [4.887, 6.042, 15.807], [7.332, 7.384, 14.737], [1.852, 1.365, 15.55], [8.168, 0.268, 16.555], [0.889, 8.483, 16.353], [10.133, 3.621, 14.048], [9.412, 8.08, 12.766], [9.955, 9.446, 18.042], [7.219, 4.226, 16.238], [9.962, 7.795, 10.116]]}, "notes_on_the_results": {"known_limit": "Where our DFT code holds a lanthanide's 4f shell in the core, it uses pslibrary's PAW files with an added f projector. That projector was set by agreement with VASP, so a repeat in VASP isn't wholly independent. "}, "run_times": ["melt and quench of 2 cells with the learned potential PET-MAD, 64 runs (167 atoms): 2,157 to 5,094 s each on 4 vCPUs (AMD EPYC, Intel Xeon).", "r²SCAN relaxation in our DFT code, 122 runs (167 atoms): 182 to 1,385 s each on 16 vCPUs (AMD EPYC, Intel Xeon).", "HSE06 single point in our DFT code, 4 runs (167 atoms): 470 to 719 s each on 16 vCPUs (AMD EPYC).", "r²SCAN relaxation in our DFT code (167 atoms): 643 s on 16 vCPUs (AMD EPYC)."]}